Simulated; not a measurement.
{"formula": "LuFeTeO6", "space_group": "P-31c", "property": "magnetocrystalline anisotropy and orbital moments", "method": {"name": "r²SCAN with spin–orbit coupling, in the projected form, by second variation", "program": "dft", "known_error": "On insulators with first-row d³ or high-spin d⁵ ions in our tests, it missed the measured anisotropy by up to 0.35 meV per magnetic atom. On eight of those in the DFT code, second variation missed by up to 0.13 meV, which was half of that crystal's measured value, and gave the wrong sign for one with a tiny anisotropy. r²SCAN has no unique form for spins that can tilt. On 60 random magnets with small cells, in the DFT code but with older PAW data and coarser k-meshes, the spin–orbit part in its multicollinear form, which we trust less, differed from the projected form's by a median of 21%, and had the other sign for 6. In the projected form, second variation came within 10% of self-consistent runs for 56 of the 58 of those that had both."}, "notes": ["The anisotropy is for 0 K, and includes the dipolar energy. We haven't tested the orbital moments against measurements.", "The remaining notes are on the crystal's structure and ground state.", "In our tests on oxides, the gap in r²SCAN with a U missed measured ones by 0.5 eV on average, and was about as often too wide as too narrow.", "r²SCAN+U can choose the wrong magnetic order, or give one to a crystal that really has none."], "structure": {"cell": {"a": 5.145, "c": 9.493}, "sites": [["Lu", "2b", 0, 0, 0], ["Fe", "2c", "1/3", "2/3", 0.25], ["Te", "2d", "2/3", "1/3", 0.25], ["O", "12i", 0.0146, 0.364, 0.6373]], "relaxed_in": "r²SCAN+U (U = 2.5 eV on Fe)", "starting_structure": "a guess, made by putting other elements into another crystal's structure, and relaxing or resizing it with learned potentials"}, "values": {"anisotropy_constant_MJ_per_m3": 0.037, "anisotropy_energy_meV_per_magnetic_atom": 0.025, "easy_axis": "[1 0 0.06]", "hard_axis": "[120]", "direction_is_clear_of_the_known_error": false, "orbital_moments_μB": {"spins along [1 0 0.06]": {"Fe": 0.014}, "spins along [−0.19 0 1]": {"Fe": 0.014}}}, "ground_state": {"method": "r²SCAN+U", "program": "dft", "energy_above_hull_meV_per_atom": 4, "magnetic_order": "antiferromagnetic"}, "notes_on_the_results": {"notes": ["In the calculated order, spins are opposed in 2/3 of the Fe–Fe pairs at 5.15 Å and in 1/3 at 5.60 Å. The real crystal's pattern can be another.", "Spin–orbit coupling is added to the collinear state by second variation. In r²SCAN the spin moments within atomic spheres are Fe ±3.95, O ±0.10 μB. This calculation leaves out the U, so its moments and gap differ from the ground state's. Without spin–orbit coupling, and on a rough k-mesh, the gap is about 1.9 eV.", "The easiest direction comes out as [1 0 0.06]. Spins along [−0.19 0 1] cost 0.0254 meV per magnetic atom more, and along [120], the hardest, 0.0598. The barrier between the first two is K = 0.0374 MJ/m³. K is less than semilocal functionals usually miss by in an insulator, so which direction is easier isn't settled. The order has less symmetry than the crystal, and this is for the domain whose spins are reversed by the shortest step along [110] and kept by that along a.", "In meV per magnetic atom, the energy along [−0.19 0 1] less that along [1 0 0.06] is made of +0.0138 from spin–orbit coupling in second variation and +0.0116 from the dipolar fields between the atoms (without a sample's shape). Half the change in each element's spin–orbit energy is Lu +0.0114, Fe +0.0150, Te −0.0029, O −0.0087. That splits what two elements cause together equally between them, and would add up to the first part if second order were exact.", "Orbital moments are means over a site's atoms, projected on orthogonalised (Löwdin) atomic orbitals, in second variation, and positive where parallel to the atom's spin.", "The dipolar part is summed over the spin density of the run without spin–orbit coupling. It leaves out each atom's field on itself, taking an atom to be all the points that lie nearest to it. With touching spheres as the atoms, it would be +0.0060 meV per magnetic atom, in place of +0.0116.", "In its projected form, r²SCAN sees the spin density only along the direction that is being tested, so a tilt of the spins away from that direction has no exchange field.", "The finest k-mesh has 192 points, with a smearing of 0.05 eV. The directions are compared by their free energies at that smearing. The PAW data and the cutoff, of 594 eV, are the defaults of the DFT code."]}, "run_times": {"this_property": ["r²SCAN single point (36 atoms, 24 k-points, spin-polarised): 21 s on 8 vCPUs (Intel Xeon).", "NumPy and SciPy, dipolar sum over the spin density: 17 s on 8 vCPUs (Intel Xeon).", "r²SCAN single point with force-theorem magnetic anisotropy, continued from the converged state, 2 runs (36 atoms, 24 k-points, spin-polarised): 1.8 min and 5.1 min (192-point k-mesh for the non-self-consistent bands) on 8 vCPUs (Intel Xeon).", "Together these used 60 vCPU-minutes."]}}